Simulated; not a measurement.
{"formula": "Ca5Al2Sb6", "space_group": "Pbam", "property": "band gap", "method": {"name": "HSE06, without phonons or spin–orbit coupling, but for the values that name the coupling", "program": "dft"}, "notes": ["HSE06's band edges were sought on its k-mesh, at points where the ground state's bands lie at or near their edges, and where its own levels pointed to a narrower gap. So a place that symmetry doesn't fix is usually taken from those bands, and is only rough.", "The change that spin–orbit coupling makes to the gap is from HSE06 made self-consistent with it.", "In our tests on 16 gaps under 4 eV, HSE06 with the coupling was 0.2 eV narrower than measured on average, and it can be 1 eV narrower in an ionic crystal.", "Coordinates of k are in the reciprocal axes of the conventional cell."], "caution": "The crystal's structure or ground state is in some doubt; see the notes after the results.", "structure": {"cell": {"a": 12.033, "b": 14.018, "c": 4.456}, "sites": [["Ca", "2a", 0, 0, 0], ["Ca", "4g", 0.0922, 0.2477, 0], ["Ca", "4g", 0.1742, 0.513, 0], ["Al", "4h", 0.169, 0.7117, 0.5], ["Sb", "4g", 0.1612, 0.8212, 0], ["Sb", "4h", 0.0241, 0.4002, 0.5], ["Sb", "4h", 0.1562, 0.0939, 0.5]], "relaxed_in": "r²SCAN+rVV10", "starting_structure": "a calculated one from the Materials Project"}, "values": {"band_gap_eV": 0.63, "gap_type": "direct", "valence_top_at": "near k = (0, 0.46, 0)", "conduction_bottom_at": "near k = (0, 0.46, 0)", "least_direct_gap_eV": 0.63, "band_gap_with_spin_orbit_eV": 0.55, "least_direct_gap_with_spin_orbit_eV": 0.55}, "measured": ["Measured: band gap 0.5 eV.", "Measured: optical gap 0.65 eV (Ca5Ga2As6 type, optical absorption)."], "ground_state": {"method": "r²SCAN+rVV10", "program": "dft", "energy_above_hull_meV_per_atom": 0, "band_gap_eV": 0.37, "band_gap_with_spin_orbit_eV": 0.31, "magnetic_order": "none"}, "notes_on_the_results": {"notes": ["The coupling changes the ground state's gap, and its direct gaps on average, by so little that the bands are taken not to be inverted by it.", "The remaining notes are on the crystal's structure and ground state.", "The ground state's band edges weren't searched for again with spin–orbit coupling, so its gap with that may be too wide."], "on_the_method": {"known_error": "In our tests on 27 semiconductors to which it gave under 1 eV, HSE06 missed the measured gap by 0.2 eV on average."}}, "run_times": {"this_property": ["HSE06 single point with band energies, 2 runs (26 atoms, 12 k-points, bands at 3 k-points): 34 to 35 s each on 32 vCPUs (AMD EPYC).", "HSE06 single point with band energies (26 atoms, 6 k-points, bands at 3 k-points): 31 s on 16 vCPUs (AMD EPYC).", "HSE06+SOC single point with band energies (26 atoms, 12 k-points, bands at 2 k-points): 3.5 min on 32 vCPUs (AMD EPYC).", "Together these used 2.6 vCPU-hours."]}}